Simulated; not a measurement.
{"formula": "Mg7Ga5Sn", "space_group": "Imm2", "property": "relaxed structure and formation energy", "method": {"name": "r²SCAN", "program": "dft", "known_error": "On alloys and other crystals with few anions or none in our tests, it missed measured formation enthalpies by 0.05 eV per atom and volumes by 1.5% on average. Its competing phases and elements may have used any of our builds. Put on one zero, their energies agreed within 0.13 meV per atom in nine of ten, but about one magnetic run in fifty ended in another state."}, "notes": ["A learned potential took the relaxation's first steps, and DFT finished it. No distortion of lower symmetry was looked for, except any that an order of spins or orbitals brings, so the crystal may be unstable against one.", "The values with spin–orbit coupling rest on a further run, with no atom moved. All the others leave it out.", "The hull is built from a list of measured and predicted phases of these elements, in the same method. Most of those were relaxed by a learned potential and then loosely by DFT, which in a few left the potential's cell as it was.", "The states at the Fermi level are averaged over about 0.1 eV.", "A label such as Mg1 counts that element's sites, in the structure's order.", "The formation energy is relative to hcp Mg, α-Ga and grey Sn.", "Our list of phases has no other structure of this formula, so none was compared.", "r²SCAN puts grey tin, the reference for Sn, about 0.1 eV per atom too far below white tin, the metal (against the real difference in Mehl et al., arXiv:2010.07168). So a metal's formation energy can be about 0.1 eV too high for each Sn atom, as our fit to measured intermetallics also finds, with a wide scatter. That changes its energy above the hull only where elemental Sn is a competing phase."], "values": {"formation_energy_eV_per_atom": -0.049, "energy_above_hull_meV_per_atom": 144, "cohesive_energy_eV_per_atom": 2.31, "band_gap_eV": 0.0, "states_at_fermi_level_per_eV_per_atom": 0.4, "unenhanced_sommerfeld_coefficient_mJ_per_K2_per_mol_of_atoms": 0.94, "density_g_per_cm3": 3.96, "volume_Å3_per_atom": 20.54, "magnetic_order": "none", "formation_energy_with_spin_orbit_eV_per_atom": -0.049, "band_gap_with_spin_orbit_eV": 0.0, "states_at_fermi_level_with_spin_orbit_per_eV_per_atom": 0.4, "dimensions_of_bonding": 3, "is_polar": true, "nearest_neighbours_Å": {"Ga–Ga": 2.72, "Mg–Ga": 2.78, "Mg–Mg": 2.98, "Mg–Sn": 3.05}, "neighbours": {"Mg1": "9 Mg at 2.98 to 3.43 Å, 4 Ga at 3.05 Å and 1 Sn at 3.05 Å", "Mg2": "6 Ga at 2.89 Å and 7 Mg (1 at 2.98, 4 at 3.56 and 2 at 3.59 Å)", "Mg3": "4 Ga at 2.78 Å, 6 Mg (2 at 3.02, 2 at 3.05 and 2 at 3.09 Å) and 2 Sn at 3.24 Å [icosahedron]", "Mg4": "5 Ga (2 at 2.89, 1 at 2.91 and 2 at 3.02 Å), 6 Mg at 3.02 to 3.59 Å and 2 Sn at 3.32 Å", "Mg5": "5 Ga (2 at 2.96, 1 at 3.00 and 2 at 3.02 Å), 8 Mg at 3.09 to 3.56 Å and 1 Sn at 3.33 Å", "Ga1": "4 Ga at 2.78 Å and 6 Mg (2 at 2.89, 2 at 2.91 and 2 at 3.00 Å)", "Ga2": "3 Ga (1 at 2.72, 1 at 2.77 and 1 at 2.78 Å), 7 Mg at 2.78 to 3.05 Å and 1 Sn at 3.33 Å", "Sn": "9 Mg at 3.05 to 3.33 Å and 4 Ga at 3.33 Å"}, "lowest_mixture_of_other_formulas": [{"formula": "MgGa", "space_group": "Cmcm", "share_of_atoms": 0.769, "formation_energy_eV_per_atom": -0.173, "structure_is_by_analogy": true}, {"formula": "Mg2Sn", "space_group": "Fm-3m", "share_of_atoms": 0.231, "formation_energy_eV_per_atom": -0.26, "structure_is_from": "the Materials Project"}], "energy_above_that_mixture_meV_per_atom": 144}, "structure": {"cell": {"a": 5.49, "b": 9.664, "c": 10.063}, "sites": [["Mg", "2a", 0, 0, 0], ["Mg", "2a", 0, 0, 0.2957], ["Mg", "2b", 0, 0.5, 0.3673], ["Mg", "4d", 0, 0.3232, 0.12], ["Mg", "4d", 0, 0.3381, 0.6322], ["Ga", "2b", 0, 0.5, 0.8861], ["Ga", "8e", 0.2478, 0.2496, 0.3782], ["Sn", "2a", 0, 0, 0.6967]], "relaxed_in": "r²SCAN", "before_relaxation": {"source": "a calculated one from the Alexandria database", "space_group": "Imm2", "cell": {"a": 5.369, "b": 10.074, "c": 10.149}, "sites": [["Mg", "2a", 0, 0, 0], ["Mg", "2a", 0, 0, 0.2962], ["Mg", "2b", 0, 0.5, 0.3621], ["Mg", "4d", 0, 0.3243, 0.1195], ["Mg", "4d", 0, 0.3445, 0.6309], ["Ga", "2b", 0, 0.5, 0.8898], ["Ga", "8e", 0.2484, 0.2515, 0.3767], ["Sn", "2a", 0, 0, 0.6841]]}}, "notes_on_the_results": {"notes": ["No moments survive from a start with parallel spins."]}, "run_times": {"relaxation_and_ground_state": ["The learned potential PET-MAD, first guess at the structure, which DFT may not use (13 atoms): 11 s on 4 vCPUs (AMD EPYC).", "r²SCAN single point, 2 runs (13 atoms): 12 s (144 k-points, light settings) and 22 s (45 k-points, spin-polarised) on 4 vCPUs (AMD EPYC).", "r²SCAN single point, 2 runs (13 atoms): 8 s (375 k-points) and 10 s (144 k-points, spin-polarised, light settings) on 16 vCPUs (AMD EPYC).", "r²SCAN relaxation, 2 runs (13 atoms, 5 steps): 10 s (160 k-points) and 21 s (375 k-points) on 16 vCPUs (AMD EPYC).", "r²SCAN single point with band energies (13 atoms, 160 k-points, bands at 136 k-points): 14 s on 16 vCPUs (AMD EPYC).", "r²SCAN single point with density of states (13 atoms, 81 k-points, 648-point k-mesh for the density of states): 8 s on 16 vCPUs (AMD EPYC).", "r²SCAN+SOC single point with density of states (13 atoms, 81 k-points, 648-point k-mesh for the density of states): 42 s on 16 vCPUs (Intel Xeon).", "Together these used 33 vCPU-minutes."]}}